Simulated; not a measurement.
{"formula": "Ga7AlAs8", "space_group": "F-43m", "property": "point defect", "of": {"defect": "Ga on Al's site"}, "method": {"name": "r²SCAN supercell at one k-point, searched from several starting structures in PBEsol, corrected for its size, and set against HSE06's band edges, with the energies of the states that are stable or nearly so from a larger supercell of 128 atoms", "program": "VASP 6.6.1, with our DFT code for the band edges and the permittivity, and pydefect 0.10.1 for the correction", "known_error": "This sort of defect wasn't checked systematically, but donors' levels deeper than 0.1 eV were 0.4 eV from measured ones on average, and anion vacancies' 0.6 eV; formation energies were 0.5 eV off for Schottky and Frenkel pairs, nearly all in halides, and a like calculation of neutral oxygen vacancies was 0.8 eV off; those tests had no larger supercell."}, "notes": ["Charges from +2 to −2 were calculated, in a supercell of 64 atoms whose images lie 11.3 Å apart. There, at one mean-value k-point, away from Γ, VASP relaxed twelve defect structures with PBEsol, and then, with r²SCAN, the best at each charge that the defect held. A relaxation stops, often at its first step in the second functional, once it is predicted to gain under 4 meV more in the first or 8 meV in the second, and that gain is counted. One that runs out of steps may have up to 50 meV left. The size correction (after Kumagai and Oba) uses a static permittivity of 13.1.", "An electron that might trap itself beside it wasn't sought. Only the nearest neighbours are listed, so longer bonds may be left out."], "values": {"host_band_gap_eV": 1.46, "stable_charges": [0], "transition_levels": [], "formation_energy_with_fermi_level_at_valence_band_top_eV": {"0": -0.03}, "formation_energy_with_fermi_level_in_mid_gap_eV": -0.03, "growth_for_these_energies": {"favours_the_defect": "most", "chemical_potentials_from_elements_at_0_K_eV": {"Ga": 0.0, "Al": -0.34}, "in_equilibrium_with": ["solid GaAs from the Materials Project"]}}, "structure": {"cell": {"a": 11.337}, "sites": [["Ga", "4a", 0, 0, 0], ["Ga", "24g", 0.0002, 0.25, 0.25], ["Al", "4b", 0.5, 0.5, 0.5], ["As", "16e", 0.3751, 0.3751, 0.3751], ["As", "16e", 0.875, 0.875, 0.875]], "relaxed_in": "r²SCAN", "starting_structure": "an ordered model of a disordered alloy, made by putting other elements into a structure from the Materials Project or the Crystallography Open Database and relaxing it with the learned potential PET-OMat"}, "ground_state": {"method": "r²SCAN", "program": "our DFT code", "energy_above_hull_meV_per_atom": 1, "magnetic_order": "none"}, "notes_on_the_results": {"notes": ["Aligned by the mean electrostatic potential, HSE06's valence-band top lies 0.17 eV below r²SCAN's, and its conduction-band bottom 0.23 eV above r²SCAN's, whose gap is 1.06 eV with the supercell's settings. Unless it is said below, a deep level stays put while those edges move, so its depth changes by that edge's shift.", "With r²SCAN, VASP also relaxed the states that are stable or nearly so in a larger supercell, of 128 atoms whose images lie 16.0 Å apart, and corrected them likewise. That changed their energies by 0.00 eV at 0. The results include those changes, while the structures and any other state's energy are the first cell's. Counting from the valence-band top, the first cell alone gave no level in the gap.", "The defect is neutral at every Fermi level, with no level in the gap.", "At a charge of 0, it has 4 As at 2.45 Å, where Al had 4 As at 2.45 Å.", "These energies put the crystal 1 meV per atom above its competing phases of other formulas, which is within the functional's error, so it is taken as level with them, which narrows the chemical potentials' range or fixes them.", "When neutral it costs about nothing, so it mixes freely with the host.", "The remaining notes are on the crystal's structure and ground state.", "At its size, the gap in r²SCAN is typically 20 to 40% too narrow, by our tests, and can be under half the real one."]}, "run_times": {"this_property": ["Our DFT code, r²SCAN single point (16 atoms, 3×3×3 k-mesh): 10 s on 4 vCPUs (AMD EPYC).", "Our DFT code, HSE06 single point (16 atoms, 4×4×4 k-mesh): 46 s on 16 vCPUs (AMD EPYC).", "Our DFT code, r²SCAN single point with band energies (16 atoms, 4×4×4 k-mesh, bands at 4 k-points): 15 s on 4 vCPUs (AMD EPYC).", "Our DFT code, r²SCAN DFPT Γ-point phonons, permittivity and Born charges with their ground state (16 atoms, 4×4×4 k-mesh, 7×7×7 k-mesh for the density and further k-points of its own for the field's response): 89 s on 16 vCPUs (AMD EPYC).", "pydefect, finite-size charge corrections, 11 runs: 2 to 4 s each on 4 vCPUs, summing to 29 s.", "Its runs, timed or not, include those on the perfect crystal, and any on an element, but not those behind its hull of competing phases."]}}